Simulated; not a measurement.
{"formula": "CeFe4P12", "space_group": "Im-3", "property": "point defect", "of": {"defect": "O on P's site"}, "method": {"name": "HSE06 supercell at one k-point, with the atoms held where r²SCAN left them after a search in PBEsol, and corrected for its size", "program": "VASP 6.6.1, with our DFT code for the band gap and the permittivities, and pydefect 0.10.1 for the correction"}, "notes": ["Charges from +1 to −1 were calculated, in a supercell of 68 atoms whose images lie 11.0 Å apart. There, at one mean-value k-point, away from Γ, VASP relaxed ten defect structures with PBEsol, and then, with r²SCAN, the best at each charge that the defect held. A relaxation stops, often at its first step in the second functional, once it is predicted to gain under 4 meV more in the first or 8 meV in the second, and that gain is counted. One that runs out of steps may have up to 50 meV left. The size correction (after Kumagai and Oba) uses a static permittivity of 38.", "Only the nearest neighbours are listed, so longer bonds may be left out.", "HSE06 may make the gap of a non-magnetic compound of Fe far too wide, as it does pyrite's by over 1 eV, so levels may lie nearer one edge or both than is given.", "The remaining notes are on the crystal's structure and ground state.", "r²SCAN leaves the 4f electron of trivalent Ce at the Fermi level, which can make an insulator a metal. A partly filled 4f shell has several states in r²SCAN, and a calculation can end in one that is up to 0.1 eV per atom above the lowest."], "caution": "Some of these results are doubtful; see the notes after them.", "values": {"host_band_gap_eV": 1.15, "stable_charges": null, "transition_levels": null}, "structure": {"cell": {"a": 7.761}, "sites": [["Ce", "2a", 0, 0, 0], ["Fe", "8c", 0.25, 0.25, 0.25], ["P", "24g", 0, 0.151, 0.3513]], "relaxed_in": "r²SCAN", "starting_structure": "a calculated one from the Materials Project"}, "ground_state": {"method": "r²SCAN", "program": "our DFT code", "energy_above_hull_meV_per_atom": 0, "magnetic_order": "none"}, "notes_on_the_results": {"notes": ["VASP then ran HSE06 on two of the defect's structures and on the perfect cell, with the atoms held. Those are the states that were stable in r²SCAN or might become so, and the hybrid hasn't tested any other charge. The valence-band top is the perfect cell's highest level, moved by r²SCAN's step from its k-point to the true top, and the gap of 1.2 eV is HSE06's by our DFT code.", "A charge of −1 isn't counted, since its last carriers are probably the band's own, which only so small a cell holds near the defect.", "As the Fermi level rises through the gap, the defect's charge seems to go from +1 to −1. (+1/−1) isn't settled: at a charge of 0, not every starting structure settled in the search for a distortion that traps its electron. Whatever that state's energy, the charges +1 and −1 cross 0.59 eV above the valence-band top and 0.56 eV below the conduction-band bottom, so the donor level is at least that deep. The charge of −1 may not be stable at all, since the state at a charge of 0 may lie lower.", "Counting from the valence-band top, the study from r²SCAN's energies, in the same gap, has (+1/−1) unsettled at 0.89 eV. Not all of that study's levels are settled.", "At a charge of +1, it has 1 P at 1.74 Å and 2 Fe at 2.28 Å, where P had 2 Fe at 2.23 Å and 2 P at 2.31 to 2.34 Å (of which 1 P is now 3.05 Å away), and lies 0.6 Å off the site. At a charge of −1, it has 1 P at 1.74 Å and 2 Fe at 2.28 Å, where P had 2 Fe at 2.23 Å and 2 P at 2.31 to 2.34 Å (of which 1 P is now 3.03 Å away), and lies 0.7 Å off the site.", "At a charge of +1, HSE06 leaves a force of 0.7 eV/Å, net of any in the perfect cell, on an atom, so that state might gain up to some tenths of an eV by relaxing.", "Much of the conduction-band bottom lies on Ce, whose 4f levels r²SCAN misplaces, so the defect's levels are less sure than usual. This method has missed carriers that trap themselves on low-spin Co in its oxides, so it may miss one on Fe here, and a level near a band edge may in truth be deeper. Not every starting structure settled in the search for a distortion that traps an electron at a charge of +1, so a lower state at a charge of 0 may have been missed. At a charge of −1 the extra electrons spread widely from each of the search's usual starting structures that settled in PBEsol, whose conduction band lies too low. A DX centre isn't ruled out.", "The remaining notes are on the crystal's structure and ground state.", "At its size, the gap in r²SCAN is typically 20 to 40% too narrow, by our tests, and can be under half the real one."], "on_the_method": {"known_error": "Twenty donors' levels were 0.13 eV from measured ones on average, but the eight deeper than 0.1 eV were 0.3 off and the worst 1.2."}}, "run_times": {"this_property": ["Our DFT code, r²SCAN single point (17 atoms, 4×4×4 k-mesh): 22 s on 4 vCPUs (Intel Xeon Platinum 8175M).", "Our DFT code, HSE06 single point with band energies (17 atoms, 4×4×4 k-mesh, bands at 1 k-point): 54 s on 16 vCPUs (Intel Xeon).", "Our DFT code, r²SCAN single point with band energies (17 atoms, 5×5×5 k-mesh, bands at 4 k-points): 10 s on 4 vCPUs (Intel Xeon).", "Our DFT code, r²SCAN DFPT Γ-point phonons, permittivity and Born charges with their ground state (17 atoms, 6×6×6 k-mesh, 8×8×8 k-mesh for the field's response in a reduced basis): 9.9 min on 16 vCPUs (AMD EPYC).", "pydefect, finite-size charge corrections, 12 runs: 2 to 3 s each on 4 vCPUs (AMD EPYC), summing to 29 s.", "Its runs, timed or not, include those on the perfect crystal, and the semilocal search for the defect's structures."]}}